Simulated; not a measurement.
{"formula": "MgCuIn", "space_group": "P-62m", "property": "relaxed structure and formation energy", "method": {"name": "r²SCAN", "program": "dft", "known_error": "On alloys and other crystals with few anions or none in our tests, it missed measured formation enthalpies by 0.05 eV per atom and volumes by 1.5% on average. Its competing phases and elements may have used any of our builds. Put on one zero, their energies agreed within 0.13 meV per atom in nine of ten, but about one magnetic run in fifty ended in another state."}, "notes": ["A learned potential took the relaxation's first steps, and DFT finished it. No distortion of lower symmetry was looked for, except any that an order of spins or orbitals brings, so the crystal may be unstable against one.", "The hull is built from a list of measured and predicted phases of these elements, in the same method. Most of those were relaxed by a learned potential and then loosely by DFT, which in a few left the potential's cell as it was.", "In our tests the cohesive energies of 22 transition metals missed by 0.4 eV per atom on average, and a compound carries its elements' errors in proportion.", "The states at the Fermi level are averaged over about 0.1 eV.", "A label such as Cu1 counts that element's sites, in the structure's order.", "The formation energy is relative to hcp Mg, fcc Cu and tetragonal In."], "values": {"formation_energy_eV_per_atom": -0.099, "energy_above_hull_meV_per_atom": 30, "cohesive_energy_eV_per_atom": 2.77, "band_gap_eV": 0.0, "states_at_fermi_level_per_eV_per_atom": 0.28, "unenhanced_sommerfeld_coefficient_mJ_per_K2_per_mol_of_atoms": 0.67, "density_g_per_cm3": 6.2, "volume_Å3_per_atom": 18.09, "magnetic_order": "none", "dimensions_of_bonding": 3, "is_polar": false, "nearest_neighbours_Å": {"Cu–In": 2.71, "Mg–Cu": 2.88}, "neighbours": {"Mg": "5 Cu (4 at 2.88 and 1 at 2.89 Å), 6 In (2 at 3.01 and 4 at 3.08 Å) and 2 Mg at 3.29 Å", "Cu1": "6 In at 2.71 Å and 3 Mg at 2.89 Å", "Cu2": "3 In at 2.72 Å, 6 Mg at 2.88 Å and 2 Cu at 3.29 Å", "In": "4 Cu (2 at 2.71 and 2 at 2.72 Å), 6 Mg (2 at 3.01 and 4 at 3.08 Å) and 2 In at 3.29 Å"}, "lowest_mixture_of_other_formulas": [{"formula": "Mg2Cu3In", "space_group": "P6_3/mmc", "share_of_atoms": 0.4, "formation_energy_eV_per_atom": -0.133, "structure_is_by_analogy": true}, {"formula": "MgCu2In2", "space_group": "P-3m1", "share_of_atoms": 0.333, "formation_energy_eV_per_atom": -0.12, "structure_is_by_analogy": true}, {"formula": "MgIn", "space_group": "P4/mmm", "share_of_atoms": 0.267, "formation_energy_eV_per_atom": -0.136, "structure_is_from": "the Materials Project"}], "energy_above_that_mixture_meV_per_atom": 30}, "structure": {"cell": {"a": 7.562, "c": 3.288}, "sites": [["Mg", "3f", 0.3816, 0, 0], ["Cu", "1a", 0, 0, 0], ["Cu", "2d", "1/3", "2/3", 0.5], ["In", "3g", 0.7146, 0, 0.5]], "relaxed_in": "r²SCAN", "before_relaxation": {"source": "a guess, made by putting other elements into a known structure and scaling its cell", "space_group": "P-62m", "cell": {"a": 7.511, "c": 3.44}, "sites": [["Mg", "3f", 0.3848, 0, 0], ["Cu", "1a", 0, 0, 0], ["Cu", "2d", "1/3", "2/3", 0.5], ["In", "3g", 0.7184, 0, 0.5]]}}, "notes_on_the_results": {"notes": ["Another structure of this formula, one from Alexandria in space group Pnma, lies 4 meV per atom below the crystal, which counts as a tie, and its volume is about 9% larger.", "No lower state came from starting with parallel spins."]}, "run_times": {"relaxation_and_ground_state": ["The learned potential PET-MAD, first guess at the structure, which DFT may not use (9 atoms): 14 s on 4 vCPUs (AMD EPYC).", "r²SCAN single point, 5 runs (9 atoms): from 10 s (63 k-points, spin-polarised) to 26 s (735 k-points) on 4 vCPUs (AMD EPYC), summing to 77 s.", "r²SCAN relaxation (9 atoms, 275 k-points, 5 steps): 22 s on 4 vCPUs (AMD EPYC).", "r²SCAN relaxation (9 atoms, 735 k-points, 6 steps): 15 s on 16 vCPUs (AMD EPYC).", "r²SCAN single point with band energies (9 atoms, 324 k-points, bands at 144 k-points): 15 s on 16 vCPUs (AMD EPYC).", "Together these used 16 vCPU-minutes."]}}